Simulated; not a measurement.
{"formula": "Pt7Ge", "space_group": "Fm-3m", "property": "orbital make-up of the electronic states", "method": {"name": "r²SCAN, with Löwdin's projections of the states", "program": "our DFT code", "known_error": "In our tests on 61 crystals, our DFT code and VASP agreed within 0.05 eV on a centre and 1 point on a share nine times in ten, but another choice of orbitals often changes a share by 10 to 60% of itself, and typically moves a centre by 0.1 eV, or by 0.3 for an early metal's d and 0.7 for a metal's p."}, "notes": ["Our DFT code projects the states on free atoms' orbitals, made orthogonal by Löwdin's method, and our own script averages over energy, so counts and shares are approximate.", "A shell's centre is the mean energy of the middle 80% of its filled states, over all its element's atoms, and its marks are the means around their 10% and 90% points. Its count includes its share of the bonds, so a formally empty shell has one too.", "Energies are from the Fermi level, and states are counted down to −12 eV, or −17 for Ge 4s and Ge 4p. A shell may have gaps between its marks, so its centre is a mean and needn't be a level. Weight in a distant band can pull a mark far out, and the centre too.", "Densities of states are of both spins, and are converged to about 5%, except beside narrow peaks and in dips. Those at the Fermi level are averaged over about 0.1 eV, so beside a steep edge they take in its tail.", "The rest of the states lies in shells that aren't named, such as most elements' outer s, or in no orbital, as between the atoms. Most metals' empty p shells aren't projected on, so their neighbours' counts and shares take in part of that weight.", "These states are calculated without spin–orbit coupling, which would split Pt 5d."], "values": {"filled_shells": {"Pt 5d": {"electrons_per_atom": 9.0, "centre_eV": -3.48, "lower_mark_eV": -6.2, "upper_mark_eV": -0.8}, "Ge 4s": {"electrons_per_atom": 1.6, "centre_eV": -8.73, "lower_mark_eV": -11.3, "upper_mark_eV": -1.1}, "Ge 4p": {"electrons_per_atom": 2.5, "centre_eV": -5.54, "lower_mark_eV": -7.8, "upper_mark_eV": -2.9}}, "states_at_the_fermi_level_per_eV_per_atom": 1.12, "mean_states_per_eV_per_atom_in_ranges_from_the_fermi_level": {"−1.5 to 0 eV": 1.04, "−0.3 to 0 eV": 1.2, "0 to 0.3 eV": 0.87, "0 to 1.5 eV": 0.51}, "shares_at_the_fermi_level_percent": {"Pt 5d": 96, "Ge 4s": 1, "Ge 4p": 1, "the rest": 3}, "states_at_the_fermi_level_per_eV_per_atom_of_its_element": {"Pt 5d": 1.23, "Ge 4s": 0.07, "Ge 4p": 0.053}}, "structure": {"cell": {"a": 7.877}, "sites": [["Pt", "4a", 0, 0, 0], ["Pt", "24d", 0, 0.25, 0.25], ["Ge", "4b", 0.5, 0.5, 0.5]], "relaxed_in": "r²SCAN", "starting_structure": "a calculated one from the Alexandria database"}, "ground_state": {"method": "r²SCAN", "program": "our DFT code", "energy_above_hull_meV_per_atom": 37, "magnetic_order": "none"}, "notes_on_the_results": {"notes": ["Within 1.5 eV of the Fermi level the density of states, per eV and atom and averaged over about 0.1 eV, is highest (1.42) at −1.30 eV. Within 1.5 eV of the Fermi level it is lowest (0.28) at +0.90 eV."]}, "run_times": {"this_property": ["Our DFT code, r²SCAN single point with density of states (8 atoms, 8×8×8 k-mesh, 15×15×15 k-mesh for the density of states): 23 s on 4 vCPUs (AMD EPYC)."]}}